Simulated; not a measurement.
{"formula": "Sr2BiScO6", "space_group": "P2_1/c", "property": "band gap under pressure", "method": {"name": "r²SCAN, from cells of slightly less and more volume with the shape and atoms relaxed, at 0 K", "program": "dft", "known_error": "In our tests of r²SCAN on nine mostly stiff crystals without moments, the gap's dE/d ln V was on average 1.0 eV from the measured one and its dE/dP 7 meV per GPa, though a soft crystal's error per GPa can be many times that."}, "notes": ["The slopes leave out spin–orbit coupling, which can change them.", "The remaining notes are on the crystal's structure and ground state.", "The gap in r²SCAN is typically 20 to 30% too narrow, by our tests."], "structure": {"cell": {"a": 5.785, "b": 5.827, "c": 10.029, "beta": 125.2}, "sites": [["Sr", "4e", 0.2574, 0.0331, 0.7502], ["Bi", "2a", 0, 0, 0], ["Sc", "2d", 0.5, 0, 0.5], ["O", "4e", 0.1755, 0.0186, 0.2499], ["O", "4e", 0.252, 0.714, 0.0393], ["O", "4e", 0.3254, 0.2139, 0.0393]], "relaxed_in": "r²SCAN", "starting_structure": "a calculated one from the Alexandria database"}, "values": {"gap_slope_with_pressure_meV_per_GPa": 49.4, "gap_slope_with_log_volume_eV": -6.98, "least_direct_gap_slope_with_log_volume_eV": -6.95, "hydrostatic_bulk_modulus_GPa": 141}, "ground_state": {"method": "r²SCAN", "program": "dft", "energy_above_hull_meV_per_atom": 0, "band_gap_eV": 2.66, "band_gap_with_spin_orbit_eV": 2.69, "magnetic_order": "none"}, "notes_on_the_results": {"notes": ["With 2% less and more volume (steps of 0.02 in ln V), and the shape and atoms relaxed, the pressure changes by +2.95 and −2.70 GPa, which is a bulk modulus of 141 GPa. Each 1% of volume changes a by 0.31%, b by 0.36% and c by 0.33%, and the angles too.", "The r²SCAN gap changes by +140 meV when squeezed and by −139 meV when stretched, so dE/d ln V is −6.98 eV and dE/dP is 49.4 meV per GPa.", "The least direct gap changes by +141 meV when squeezed and by −137 meV when stretched, so its dE/d ln V is −6.95 eV and its dE/dP is 49.2 meV per GPa."]}, "run_times": {"this_property": ["r²SCAN relaxation in a fixed cell, 7 runs (20 atoms, 150 k-points): from 14 s (1 step) to 34 s (4 steps) on 16 vCPUs, summing to 2.8 min.", "r²SCAN single point with band energies, 3 runs (20 atoms, 36 k-points, bands at 60 k-points): 11 to 17 s each on 16 vCPUs (AMD EPYC), summing to 40 s.", "Together these used 55 vCPU-minutes."]}}